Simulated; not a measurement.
{"formula": "BaMn2Se3", "space_group": "Cmcm", "property": "orbital make-up of the electronic states", "method": {"name": "r²SCAN+rVV10, with Löwdin's projections of the states", "program": "our DFT code", "known_error": "In our tests on 61 crystals, our DFT code and VASP agreed within 0.05 eV on a centre and 1 point on a share nine times in ten, but another choice of orbitals often changes a share by 10 to 60% of itself, and typically moves a centre by 0.1 eV, or by 0.3 for an early metal's d and 0.7 for a metal's p."}, "notes": ["Our DFT code projects the states on free atoms' orbitals, made orthogonal by Löwdin's method, and our own script averages over energy, so counts and shares are approximate.", "A shell's centre is the mean energy of the middle 80% of its filled states, over all its element's atoms, and its marks are the means around their 10% and 90% points. Its count includes its share of the bonds, so a formally empty shell has one too.", "Energies are from the valence-band top, and states are counted down to −12 eV, or −17 for Ba 5p and Se 4p. A shell may have gaps between its marks, so its centre is a mean and needn't be a level. Weight in a distant band can pull a mark far out, and the centre too.", "The shares of the highest filled and the lowest empty state are means over any states that are degenerate with them. Those within 0.3 eV can differ, since a flatter band nearby can outweigh that state.", "The rest of the states lies in shells that aren't named, such as most elements' outer s, or in no orbital, as between the atoms. Most metals' empty p shells aren't projected on, so their neighbours' counts and shares take in part of that weight.", "The empty d shell of Ba is projected on for the shares, and not for the counts.", "The d shell of Ba is wide enough to take in part of the neighbours' states, so its weight in the filled states can be too high.", "These states are calculated without spin–orbit coupling, which would split Ba 5p and Se 4p.", "The remaining notes are on the crystal's structure and ground state.", "Without a U, the gap in r²SCAN+rVV10 of a compound with moments on an open d shell can be several times too narrow.", "r²SCAN+rVV10 can choose the wrong magnetic order, or give one to a crystal that really has none."], "values": {"filled_shells": {"Ba 5p": {"electrons_per_atom": 6.0, "centre_eV": -13.17, "lower_mark_eV": -13.9, "upper_mark_eV": -12.3}, "Mn 3d": {"electrons_per_atom": 5.4, "centre_eV": -3.1, "lower_mark_eV": -4.3, "upper_mark_eV": -1.2}, "Se 4p": {"electrons_per_atom": 5.2, "centre_eV": -2.77, "lower_mark_eV": -4.7, "upper_mark_eV": -0.8}}, "shares_within_0.3_eV_of_the_valence_band_top_percent": {"Se 4p": 68, "Mn 3d": 25, "Ba 5d": 4, "the rest": 3}, "shares_within_0.3_eV_of_the_conduction_band_bottom_percent": {"Mn 3d": 47, "Ba 5d": 38, "Se 4p": 3, "the rest": 11}, "shares_of_the_highest_filled_state_percent": {"Se 4p": 68, "Mn 3d": 23, "Ba 5d": 6, "the rest": 3}, "shares_of_the_lowest_empty_state_percent": {"Ba 5d": 46, "Mn 3d": 40, "Se 4p": 2, "the rest": 12}}, "structure": {"cell": {"a": 4.179, "b": 14.121, "c": 10.056}, "sites": [["Ba", "4c", 0, 0.2489, 0.25], ["Mn", "4a", 0, 0, 0], ["Mn", "4c", 0, 0.5276, 0.25], ["Se", "4c", 0, 0.9291, 0.25], ["Se", "8f", 0, 0.3706, 0.5515]], "relaxed_in": "r²SCAN+rVV10", "starting_structure": "a calculated one from the Open Quantum Materials Database"}, "ground_state": {"method": "r²SCAN+rVV10", "program": "our DFT code", "energy_above_hull_meV_per_atom": 26, "magnetic_order": "antiferromagnetic"}, "notes_on_the_results": {"notes": ["The highest energy at which Ba 5p holds most of the states is −12.72 eV, with no empty range between that and the next filled states."]}, "run_times": {"this_property": ["Our DFT code, r²SCAN+rVV10 single point with density of states, 2 runs (24 atoms, 54 k-points, 312-point k-mesh for the density of states, spin-polarised): 2.3 to 2.5 min each on 16 vCPUs (AMD EPYC).", "Of these, the runs added for the analysis of the shells (methods run: r²SCAN+rVV10) used 41 vCPU-minutes.", "Of these, the runs added for the analysis of the band edges (methods run: r²SCAN+rVV10) used 36 vCPU-minutes.", "A calculation may also rest on runs that weren't added for it."]}}